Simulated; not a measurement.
{"formula": "La5Ga3", "space_group": "I4/mcm", "property": "electric field gradients and quadrupole couplings", "method": {"name": "r²SCAN", "program": "dft", "known_error": "These runs use the DFT code's usual PAW data, as the ground state did."}, "notes": ["The gradients are for atoms at rest. Vzz is the tensor's principal value of largest size. A coupling is the size of eQVzz/h, for the isotope's tabulated quadrupole moment Q (Stone, IAEA, INDC(NDS)-0833, 2021). A site's number counts its element's sites in the structure's order.", "The gradients are those of the magnetic state, whose order, uneven filling of the orbitals or slight distortion can give a site a gradient or an asymmetry that the structure's symmetry forbids. Where it makes a site's atoms differ, the largest is given. An NQR line leaves out the hyperfine field of that order, which would split it."], "caution": "Some of these results are doubtful; see the notes after them.", "values": {"sites": {"La1": {"Vzz_1e21_V_per_m2": 8.79, "asymmetry": 0.0, "isotope": "139La", "quadrupole_coupling_size_MHz": 43.8, "highest_NQR_line_MHz": 9.38}, "La2": {"Vzz_1e21_V_per_m2": 10.4, "asymmetry": 0.26, "isotope": "139La", "quadrupole_coupling_size_MHz": 51.6, "highest_NQR_line_MHz": 11.0}, "Ga1": {"Vzz_1e21_V_per_m2": 1.36, "asymmetry": 0.0, "Vzz_axis": "along c (towards a neighbouring La)", "isotope": "69Ga", "quadrupole_coupling_size_MHz": 5.63, "highest_NQR_line_MHz": 2.81}, "Ga2": {"Vzz_1e21_V_per_m2": 1.97, "asymmetry": 0.31, "Vzz_axis": "at right angles to c (towards a neighbouring Ga)", "isotope": "69Ga", "quadrupole_coupling_size_MHz": 8.16, "highest_NQR_line_MHz": 4.14}}}, "structure": {"cell": {"a": 8.101, "c": 14.588}, "sites": [["La", "4c", 0, 0, 0], ["La", "16l", 0.1771, 0.6771, 0.1509], ["Ga", "4a", 0, 0, 0.25], ["Ga", "8h", 0.3859, 0.8859, 0]], "relaxed_in": "r²SCAN", "starting_structure": "a calculated one from the Open Quantum Materials Database"}, "ground_state": {"method": "r²SCAN", "program": "dft", "energy_above_hull_meV_per_atom": 17, "magnetic_order": "ferromagnetic", "kind_of_order_is_decided_in_this_method": false}, "notes_on_the_results": {"notes": ["By Löwdin's projections in the DFT code, Ga1's p orbital along the axis of Vzz holds 0.83 electrons, and the two across it 0.82 each on average; Ga2's p orbital along the axis of Vzz holds 0.74 electrons, and the two across it 0.83 each on average. These counts move charge from anions to cations, so they compare only between sites with like neighbours, and to about 0.03 electron. In our tests an imbalance of under 0.2 electron followed the gradient poorly.", "At La1 and La2, a coarser mesh of k-points may change the gradient by up to a quarter, or by 0.04 × 10²¹ V/m² where it is small.", "The remaining notes are on the crystal's structure and ground state.", "The crystal lies 17 meV per atom above another structure of this formula, a measured one (COD 1528254) in space group P4/ncc.", "The magnetic order is undecided, since a rougher run with opposed spins, which are slight within the atomic spheres, ended near or below parallel spins and wasn't followed up. DFT often gives a metal weak moments that the real one lacks, so this one's may not be real."]}, "run_times": {"this_property": ["r²SCAN single point with electric field gradients (16 atoms, 432 k-points, spin-polarised): 4.4 min on 16 vCPUs (Intel Xeon).", "r²SCAN single point with electric field gradients on a coarser k-mesh as a check (16 atoms, 200 k-points, spin-polarised): 4.5 min on 4 vCPUs (Intel Xeon).", "r²SCAN single point, 2 runs (16 atoms, 200 k-points, spin-polarised): 58 s to 2.0 min each on 16 vCPUs (Intel Xeon).", "Together these used 2.2 vCPU-hours."]}}